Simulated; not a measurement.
{"formula": "Fe2O(SO4)2·7H2O", "space_group": "P-1", "property": "electric field gradients and quadrupole couplings", "method": {"name": "r²SCAN+U+rVV10 (U = 2.5 eV on Fe)", "program": "dft", "known_error": "In our tests on 74 crystals, none a known magnet or with a U, 83 quadrupole couplings lay typically 10% from the measured ones, but small ones can be far off, and in four salts with nearly degenerate d orbitals Fe's Mössbauer splittings were mostly 1.6 to 3 times too large."}, "notes": ["The gradients are for atoms at rest. Vzz is the tensor's principal value of largest size. A coupling is the size of eQVzz/h, for the isotope's tabulated quadrupole moment Q (Stone, IAEA, INDC(NDS)-0833, 2021). A site's number counts its element's sites in the structure's order.", "The gradients are those of the magnetic state, whose order, uneven filling of the orbitals or slight distortion can give a site a gradient or an asymmetry that the structure's symmetry forbids. Where it makes a site's atoms differ, the largest is given. An NQR line leaves out the hyperfine field of that order, which would split it.", "Our tests had no ²H. Where water or a CH₃, NH₃ or NH₄ group turns, a measured coupling is an average, and can be far smaller.", "The remaining notes are on the crystal's structure and ground state.", "In our tests on oxides, the gap in r²SCAN with a U missed measured ones by 0.5 eV on average, and was about as often too wide as too narrow.", "r²SCAN+U+rVV10 can choose the wrong magnetic order, or give one to a crystal that really has none."], "caution": "Some of these results are doubtful; see the notes after them.", "structure": {"cell": {"a": 6.587, "b": 8.68, "c": 11.479, "alpha": 98.8, "beta": 95.7, "gamma": 90.13}, "sites": [["Fe", "2i", 0.1454, 0.4086, 0.4352], ["Fe", "2i", 0.2278, 0.4302, 0.7395], ["H", "2i", -0.0659, 0.2466, 0.7832], ["H", "2i", 0.0293, 0.8094, 0.4671], ["H", "2i", 0.0557, 0.86, 0.6055], ["H", "2i", 0.1113, 0.1336, 0.7355], ["H", "2i", 0.1683, 0.9056, 0.7967], ["H", "2i", 0.1947, 0.7937, 0.0528], ["H", "2i", 0.3111, 0.1209, 0.2807], ["H", "2i", 0.34, 0.3765, 0.9595], ["H", "2i", 0.3435, 0.9521, 0.7236], ["H", "2i", 0.3115, 0.876, 0.1739], ["H", "2i", 0.3808, -0.0097, 0.3548], ["H", "2i", 0.4523, 0.6507, 0.6811], ["H", "2i", 0.471, 0.3609, 0.1847], ["H", "2i", 0.4699, 0.6669, 0.1162], ["S", "2i", 0.0753, 0.3152, 0.1448], ["S", "2i", 0.4399, 0.7149, 0.4325], ["O", "2i", 0.0384, 0.1935, 0.4618], ["O", "2i", 0.0299, 0.5324, 0.8473], ["O", "2i", 0.0632, 0.8121, 0.912], ["O", "2i", 0.0468, 0.2368, 0.7313], ["O", "2i", 0.1166, 0.4937, 0.597], ["O", "2i", 0.1438, 0.2863, 0.2687], ["O", "2i", 0.1947, 0.9548, 0.7284], ["O", "2i", 0.259, 0.3241, 0.0838], ["O", "2i", 0.2598, 0.7746, 0.1297], ["O", "2i", 0.2865, 0.5907, 0.3828], ["O", "2i", 0.3427, 0.8636, 0.4621], ["O", "2i", 0.4037, 0.3951, 0.8891], ["O", "2i", 0.3964, 0.0293, 0.2803], ["O", "2i", 0.4091, 0.6281, 0.7558], ["O", "2i", 0.4164, 0.2739, 0.6579], ["O", "2i", 0.4429, 0.3306, 0.4597]], "relaxed_in": "r²SCAN+U+rVV10 (U = 2.5 eV on Fe)", "starting_structure": "a measured one from the Crystallography Open Database"}, "values": {"sites": {"Fe1": {"Vzz_1e21_V_per_m2": 3.09, "asymmetry": 0.95}, "Fe2": {"Vzz_1e21_V_per_m2": -5.84, "asymmetry": 0.12}, "H1": {"Vzz_1e21_V_per_m2": 2.95, "asymmetry": 0.12, "isotope": "2H", "quadrupole_coupling_size_MHz": 0.204, "highest_NQR_line_MHz": 0.159}, "H2": {"Vzz_1e21_V_per_m2": 3.86, "asymmetry": 0.08, "isotope": "2H", "quadrupole_coupling_size_MHz": 0.267, "highest_NQR_line_MHz": 0.206}, "H3": {"Vzz_1e21_V_per_m2": 2.85, "asymmetry": 0.14, "isotope": "2H", "quadrupole_coupling_size_MHz": 0.197, "highest_NQR_line_MHz": 0.155}, "H4": {"Vzz_1e21_V_per_m2": 2.72, "asymmetry": 0.15, "isotope": "2H", "quadrupole_coupling_size_MHz": 0.188, "highest_NQR_line_MHz": 0.148}, "H5": {"Vzz_1e21_V_per_m2": 3.54, "asymmetry": 0.1, "isotope": "2H", "quadrupole_coupling_size_MHz": 0.245, "highest_NQR_line_MHz": 0.19}, "H6": {"Vzz_1e21_V_per_m2": 3.45, "asymmetry": 0.1, "isotope": "2H", "quadrupole_coupling_size_MHz": 0.238, "highest_NQR_line_MHz": 0.185}, "H7": {"Vzz_1e21_V_per_m2": 3.68, "asymmetry": 0.11, "isotope": "2H", "quadrupole_coupling_size_MHz": 0.255, "highest_NQR_line_MHz": 0.198}, "H8": {"Vzz_1e21_V_per_m2": 3.39, "asymmetry": 0.14, "isotope": "2H", "quadrupole_coupling_size_MHz": 0.234, "highest_NQR_line_MHz": 0.184}, "H9": {"Vzz_1e21_V_per_m2": 3.12, "asymmetry": 0.12, "isotope": "2H", "quadrupole_coupling_size_MHz": 0.215, "highest_NQR_line_MHz": 0.168}, "H10": {"Vzz_1e21_V_per_m2": 3.1, "asymmetry": 0.1, "isotope": "2H", "quadrupole_coupling_size_MHz": 0.214, "highest_NQR_line_MHz": 0.166}, "H11": {"Vzz_1e21_V_per_m2": 3.47, "asymmetry": 0.12, "isotope": "2H", "quadrupole_coupling_size_MHz": 0.24, "highest_NQR_line_MHz": 0.187}, "H12": {"Vzz_1e21_V_per_m2": 3.57, "asymmetry": 0.12, "isotope": "2H", "quadrupole_coupling_size_MHz": 0.247, "highest_NQR_line_MHz": 0.192}, "H13": {"Vzz_1e21_V_per_m2": 3.18, "asymmetry": 0.14, "isotope": "2H", "quadrupole_coupling_size_MHz": 0.22, "highest_NQR_line_MHz": 0.172}, "H14": {"Vzz_1e21_V_per_m2": 2.85, "asymmetry": 0.15, "isotope": "2H", "quadrupole_coupling_size_MHz": 0.197, "highest_NQR_line_MHz": 0.155}, "S1": {"Vzz_1e21_V_per_m2": 2.96, "asymmetry": 0.79, "isotope": "33S", "quadrupole_coupling_size_MHz": 4.96, "highest_NQR_line_MHz": 2.73}, "S2": {"Vzz_1e21_V_per_m2": -2.95, "asymmetry": 0.34, "isotope": "33S", "quadrupole_coupling_size_MHz": 4.95, "highest_NQR_line_MHz": 2.52}, "O1": {"Vzz_1e21_V_per_m2": -12.8, "asymmetry": 0.72, "Vzz_axis": "at 82° to the line to its nearest atom, an H", "isotope": "17O", "quadrupole_coupling_size_MHz": 7.89, "highest_NQR_line_MHz": 2.19}, "O2": {"Vzz_1e21_V_per_m2": 14.0, "asymmetry": 0.25, "Vzz_axis": "towards a neighbouring S", "isotope": "17O", "quadrupole_coupling_size_MHz": 8.65, "highest_NQR_line_MHz": 2.56}, "O3": {"Vzz_1e21_V_per_m2": 13.0, "asymmetry": 0.2, "Vzz_axis": "towards a neighbouring S", "isotope": "17O", "quadrupole_coupling_size_MHz": 8.05, "highest_NQR_line_MHz": 2.4}, "O4": {"Vzz_1e21_V_per_m2": -12.0, "asymmetry": 0.63, "Vzz_axis": "at 84° to the line to its nearest atom, an H", "isotope": "17O", "quadrupole_coupling_size_MHz": 7.4, "highest_NQR_line_MHz": 2.08}, "O5": {"Vzz_1e21_V_per_m2": -4.97, "asymmetry": 0.49, "Vzz_axis": "at 82° to its shortest bond (to Fe)", "isotope": "17O", "quadrupole_coupling_size_MHz": 3.08, "highest_NQR_line_MHz": 0.884}, "O6": {"Vzz_1e21_V_per_m2": 14.0, "asymmetry": 0.29, "Vzz_axis": "towards a neighbouring S", "isotope": "17O", "quadrupole_coupling_size_MHz": 8.68, "highest_NQR_line_MHz": 2.56}, "O7": {"Vzz_1e21_V_per_m2": -11.9, "asymmetry": 0.86, "Vzz_axis": "at 90° to the line to its nearest atom, an H", "isotope": "17O", "quadrupole_coupling_size_MHz": 7.39, "highest_NQR_line_MHz": 2.0}, "O8": {"Vzz_1e21_V_per_m2": 13.4, "asymmetry": 0.18, "Vzz_axis": "towards a neighbouring S", "isotope": "17O", "quadrupole_coupling_size_MHz": 8.28, "highest_NQR_line_MHz": 2.47}, "O9": {"Vzz_1e21_V_per_m2": -11.0, "asymmetry": 0.98, "isotope": "17O", "quadrupole_coupling_size_MHz": 6.82, "highest_NQR_line_MHz": 1.81}, "O10": {"Vzz_1e21_V_per_m2": 14.3, "asymmetry": 0.21, "Vzz_axis": "towards a neighbouring S", "isotope": "17O", "quadrupole_coupling_size_MHz": 8.83, "highest_NQR_line_MHz": 2.63}, "O11": {"Vzz_1e21_V_per_m2": 12.7, "asymmetry": 0.13, "Vzz_axis": "towards a neighbouring S", "isotope": "17O", "quadrupole_coupling_size_MHz": 7.88, "highest_NQR_line_MHz": 2.36}, "O12": {"Vzz_1e21_V_per_m2": -13.4, "asymmetry": 0.61, "Vzz_axis": "at 85° to the line to its nearest atom, an H", "isotope": "17O", "quadrupole_coupling_size_MHz": 8.28, "highest_NQR_line_MHz": 2.34}, "O13": {"Vzz_1e21_V_per_m2": -12.7, "asymmetry": 0.84, "Vzz_axis": "at 90° to the line to its nearest atom, an H", "isotope": "17O", "quadrupole_coupling_size_MHz": 7.86, "highest_NQR_line_MHz": 2.14}, "O14": {"Vzz_1e21_V_per_m2": -12.9, "asymmetry": 0.72, "Vzz_axis": "at 83° to the line to its nearest atom, an H", "isotope": "17O", "quadrupole_coupling_size_MHz": 7.98, "highest_NQR_line_MHz": 2.21}, "O15": {"Vzz_1e21_V_per_m2": 13.8, "asymmetry": 0.22, "Vzz_axis": "towards a neighbouring S", "isotope": "17O", "quadrupole_coupling_size_MHz": 8.55, "highest_NQR_line_MHz": 2.54}, "O16": {"Vzz_1e21_V_per_m2": 13.8, "asymmetry": 0.35, "Vzz_axis": "towards a neighbouring S", "isotope": "17O", "quadrupole_coupling_size_MHz": 8.55, "highest_NQR_line_MHz": 2.51}}}, "ground_state": {"method": "r²SCAN+U+rVV10", "program": "dft", "energy_above_hull_meV_per_atom": 0, "magnetic_order": "ferrimagnetic"}, "notes_on_the_results": {"notes": ["By Löwdin's projections, O10's p orbital along the axis of Vzz holds 1.47 electrons, and the two across it 1.80 each on average; O2's p orbital along the axis of Vzz holds 1.47 electrons, and the two across it 1.80 each on average; O6's p orbital along the axis of Vzz holds 1.47 electrons, and the two across it 1.81 each on average. These counts move charge from anions to cations, so they compare only between sites with like neighbours, and to about 0.03 electron. In our tests such counts followed large changes of a gradient, but not always those of about 10%.", "Where the asymmetry is near 1, Vzz's sign and axis say little.", "The remaining notes are on the crystal's structure and ground state.", "Its volume ends 7% smaller than in the measured structure from which it began. The calculation leaves out thermal and zero-point expansion.", "Its opposed Fe moments are equal, as in an antiferromagnet, and it counts as ferrimagnetic only because no symmetry relates their sites."]}, "run_times": {"this_property": ["r²SCAN+U+rVV10 single point with electric field gradients (68 atoms, 72 k-points, spin-polarised): 2.1 min on 16 vCPUs (AMD EPYC).", "r²SCAN+U+rVV10 single point (68 atoms, 72 k-points, spin-polarised): 2.5 min on 16 vCPUs (AMD EPYC).", "Together these used 74 vCPU-minutes."]}}